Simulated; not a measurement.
{"formula": "HgCdAt4", "space_group": "P-4m2", "property": "electric field gradients and quadrupole couplings", "method": {"name": "r²SCAN+rVV10", "program": "dft", "known_error": "These runs use's own PAW data, which differ from the ground state's."}, "notes": ["The gradients are for atoms at rest. Vzz is the tensor's principal value of largest size. A coupling is the size of eQVzz/h, for the isotope's tabulated quadrupole moment Q (Stone, IAEA, INDC(NDS)-0833, 2021). A site's number counts its element's sites in the structure's order.", "Spin–orbit coupling is left out, which can move the gradients at and beside Hg and At. In our tests it moved some heavy elements' by next to nothing, and Bi's in Bi₂Se₃ by over half.", "We haven't compared a gradient at Hg, At1 and At2 with measurement, so the known error doesn't cover it.", "The remaining notes are on the crystal's structure and ground state.", "Nearly all the compounds of At from which the hull is built are copies of like elements' compounds, so a missing competing phase is likelier than usual.", "Spin–orbit coupling, left out unless a result names it, is strong in At. In our r²SCAN tests it raised four astatides' formation energies by 0.2 eV per At atom, lowered KAtF₄'s by as much, and narrowed the astatides' gaps by up to 0.9 eV.", "The ground state's two gaps alone don't show whether spin–orbit coupling has inverted the bands.", "Without spin–orbit coupling, a narrow gap in r²SCAN+rVV10 of a compound of Sb, Te, Hg or Tl can be too wide as well as too narrow.", "With spin–orbit coupling a gap in r²SCAN+rVV10 is usually too narrow, unless the bands are inverted, so it needn't be nearer the real one than the gap without."], "values": {"sites": {"Hg": {"Vzz_1e21_V_per_m2": -4.29, "asymmetry": 0.0, "Vzz_axis": "along c", "isotope": "201Hg", "quadrupole_coupling_size_MHz": 40.1, "highest_NQR_line_MHz": 20.1}, "Cd": {"Vzz_1e21_V_per_m2": -1.56, "asymmetry": 0.0}, "At1": {"Vzz_1e21_V_per_m2": -112, "asymmetry": 0.33}, "At2": {"Vzz_1e21_V_per_m2": -87.9, "asymmetry": 0.36}}}, "structure": {"cell": {"a": 4.492, "c": 12.872}, "sites": [["Hg", "1a", 0, 0, 0], ["Cd", "1c", 0.5, 0.5, 0.5], ["At", "2g", 0, 0.5, 0.1433], ["At", "2g", 0, 0.5, 0.6418]], "relaxed_in": "r²SCAN+rVV10", "starting_structure": "a guess, made by putting other elements into another crystal's structure, with its cell estimated from like compounds, by learned potentials and a fit to DFT's volumes"}, "ground_state": {"method": "r²SCAN+rVV10", "program": "dft", "energy_above_hull_meV_per_atom": 13, "magnetic_order": "none"}, "run_times": {"this_property": ["r²SCAN+rVV10 single point with electric field gradients (6 atoms, 144 k-points): 24 s on 4 vCPUs (Intel Xeon)."]}}